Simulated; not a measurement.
{"pair": "Ar–Pt", "atomic_numbers": [18, 78], "series": ["Short-range repulsion between Ar and another atom", "Short-range repulsion between Pt and another atom"], "about": "The energy of two neutral atoms as they're pushed together, over that of the separate atoms in the same method. It sets how an ion scatters and slows in plasma etching, sputtering and implantation. Each value is that of the lowest electronic state found with the nuclei at rest. A real collision can be too fast to stay in that state, and can eject electrons, and in a solid the neighbours change the last few eV.", "method": "All-electron calculations in PySCF, spin-unrestricted, with scalar relativity (spin-free X2C), Gaussian nuclei, density fitting and no spin–orbit coupling. The basis is Dyall's uncontracted all-electron triple-zeta one, to which we added even-tempered diffuse functions, and d and f functions in its gaps. It has no counterpoise correction. Of the functionals, r²SCAN is the main one, and only ωB97M-V has a term for dispersion.", "search": "At each distance r²SCAN searched the spins and the numbers of filled σ, π, δ and φ orbitals, in the like double-zeta basis, with real orbitals and the symmetry C2v. It moved one electron at a time, tried the neighbouring distances' configurations and orbitals, and tried opposite spins on the two atoms. The other methods ranked up to twelve of its configurations within 2 eV of its lowest, in that basis. Its own lowest few and each of theirs were then run in the triple-zeta basis, where each method gives its lowest. They all start from r²SCAN's orbitals, so they can miss a state that it puts higher or lacks, as where Hartree–Fock would part the two spins further, or slide into another of the same symmetry. No solution's stability was tested, so one may be a saddle point, and too high. For each free atom, up to eight within 2 eV were run in every method. A d-block atom was also run from every high-spin filling of its s and d orbitals, and of their hybrids. Under about 100 eV, Hartree–Fock then made a like search of its own for the pair, and gives the lower of its two results. MP2 and CCSD(T) weren't run on that search's states.", "correlated_methods": "CCSD(T) is unrestricted MP2 in the triple-zeta basis, plus the difference between CCSD(T) and MP2 in the double-zeta one, without its highest empty orbitals. For the pair it's the lowest over the configurations that are lowest in r²SCAN, ωB97M-V or MP2. A run with an amplitude over 0.6 has broken down, and isn't counted, for the pair or for an atom. CCSD(T) also needs the same Hartree–Fock determinant in both bases. So under 100 eV it isn't given where a jump in the difference between their MP2 correlation energies suggests otherwise, as at about 0.2% of points. MP2 and CCSD(T) correlate the outer 18 of the 96 electrons, and are given only at distances where a gap still lies between those and the rest. In MP2 tests of four heavy pairs that freeze shallow shells, that raised the repulsion by up to 4% at 20 to 110 eV, and by up to 16% at a few eV.", "formulas": "ZBL, Kr–C and Molière aren't calculations of this pair. They're the general screened Coulomb formulas that simulators of sputtering and implantation use, with the last two on Firsov's screening length, as in SDTrimSP's manual (Mutzke et al., report IPP 2019-02).", "numerical_checks": "A sample of 89 pairs was searched again, about twice as widely. Atoms with open d shells are the hardest to search, and there is one such atom in 39 of those pairs, and two in 14. Of the sample's 1845 distances, the second search was over 0.05 eV lower at 5 (at worst by 0.08 eV, for Mg–La at 2.2 Å, or 4% of its energy of 2.11 eV), and the first at 4 (at worst by 0.12 eV, for Br–Zr at 2 Å, or 7.1% of its energy of -1.67 eV). At 24 test geometries of 12 pairs, a much finer grid, exact integrals on the same density, and dropping fewer nearly dependent functions each moved r²SCAN's repulsion by at most 0.004 eV, and at most 0.7%.", "lab_check": "This sort of pair hasn't been checked against measurements, which we have only for pairs of noble gases. Pairs of noble gases missed our check against 26 curves of 14 pairs, which were fitted to the scattering of fast beams between 1954 and 1974, and mostly come from one review (Leonas, Sov. Phys. Usp. 15, 266 (1973)). At the middles of those curves, from 0.4 to 78 eV, r²SCAN's closest approach is off by a mean 5.4% (the mark was 5%, the signed mean is +3.7% and the worst 13%), CCSD(T)'s by 5.4% and the ZBL formula's by 9.7%. In its changes between pairs, of a mean 0.61 Å, r²SCAN is off by 21% (the mark was a third), with the right sign in 219 of the 222 over 0.1 Å.", "doubts": ["All the methods lack spin–orbit coupling, which is strong in Pt. In rough tests of six pairs with W, Pt, Pb or Bi (smeared r²SCAN without spin, in the double-zeta basis), it raised the repulsion by 8 to 48% at 2 to 5 eV, and moved it by up to 5% near 35 eV, and by at most 0.6% over 200 eV. So the last few eV are probably too low, and the free atom's spin needn't be the real one's."], "free_atoms_in_r²SCAN": {"Ar": {"spin": 0, "highest_filled_level_eV": -10.71}, "Pt": {"spin": 2, "highest_filled_level_eV": -5.54}}, "energies_eV": [{"distance_Å": 0.3, "r²SCAN": 8116.3, "LDA": 8098.6, "PBE0": 8112.3, "ωB97M-V": 8116.0, "Hartree–Fock": 8121.3, "ZBL": 8758.5, "Kr–C": 8138.0, "Molière": 8642.8}, {"distance_Å": 0.35, "r²SCAN": 5451.4, "LDA": 5435.9, "PBE0": 5448.2, "ωB97M-V": 5451.5, "Hartree–Fock": 5457.1, "ZBL": 5878.9, "Kr–C": 5442.9, "Molière": 6047.6}, {"distance_Å": 0.4, "r²SCAN": 3772.1, "LDA": 3758.8, "PBE0": 3769.6, "ωB97M-V": 3772.3, "Hartree–Fock": 3777.5, "MP2": 3774.2, "CCSD(T)": 3775.1, "ZBL": 4083.5, "Kr–C": 3758.9, "Molière": 4363.8}, {"distance_Å": 0.45, "r²SCAN": 2664.1, "LDA": 2653.1, "PBE0": 2662.4, "ωB97M-V": 2664.4, "Hartree–Fock": 2668.8, "MP2": 2665.2, "CCSD(T)": 2666.1, "ZBL": 2915.3, "Kr–C": 2664.0, "Molière": 3218.4}, {"distance_Å": 0.5, "r²SCAN": 1926.3, "LDA": 1916.8, "PBE0": 1925.2, "ωB97M-V": 1926.8, "Hartree–Fock": 1931.2, "MP2": 1927.0, "CCSD(T)": 1928.0, "ZBL": 2128.3, "Kr–C": 1928.9, "Molière": 2412.2}, {"distance_Å": 0.6, "r²SCAN": 1076.8, "LDA": 1069.2, "PBE0": 1076.3, "ωB97M-V": 1077.7, "Hartree–Fock": 1082.5, "MP2": 1077.4, "CCSD(T)": 1078.8, "ZBL": 1195.1, "Kr–C": 1064.9, "Molière": 1402.0}, {"distance_Å": 0.7, "r²SCAN": 635.6, "LDA": 629.4, "PBE0": 635.5, "ωB97M-V": 636.7, "Hartree–Fock": 641.7, "MP2": 636.7, "CCSD(T)": 637.8, "ZBL": 707.2, "Kr–C": 619.8, "Molière": 840.8}, {"distance_Å": 0.8, "r²SCAN": 378.8, "LDA": 373.9, "PBE0": 378.8, "ωB97M-V": 379.7, "Hartree–Fock": 384.1, "MP2": 379.3, "CCSD(T)": 380.5, "ZBL": 435.1, "Kr–C": 375.0, "Molière": 515.4}, {"distance_Å": 0.9, "r²SCAN": 228.9, "LDA": 224.9, "PBE0": 229.0, "ωB97M-V": 229.8, "Hartree–Fock": 233.7, "MP2": 228.5, "CCSD(T)": 229.9, "ZBL": 276.0, "Kr–C": 233.4, "Molière": 321.0}, {"distance_Å": 1.0, "r²SCAN": 141.5, "LDA": 138.2, "PBE0": 141.7, "ωB97M-V": 142.4, "Hartree–Fock": 146.1, "MP2": 140.6, "CCSD(T)": 142.2, "ZBL": 179.6, "Kr–C": 148.5, "Molière": 202.5}, {"distance_Å": 1.1, "r²SCAN": 89.24, "LDA": 86.38, "PBE0": 89.48, "ωB97M-V": 90.14, "Hartree–Fock": 93.74, "MP2": 88.2, "CCSD(T)": 89.78, "ZBL": 119.4, "Kr–C": 95.95, "Molière": 129.0}, {"distance_Å": 1.2, "r²SCAN": 56.84, "LDA": 54.33, "PBE0": 57.11, "ωB97M-V": 57.74, "Hartree–Fock": 61.23, "MP2": 55.92, "CCSD(T)": 57.37, "ZBL": 80.9, "Kr–C": 62.78, "Molière": 82.9}, {"distance_Å": 1.3, "r²SCAN": 36.14, "LDA": 33.92, "PBE0": 36.41, "ωB97M-V": 37.01, "Hartree–Fock": 40.31, "MP2": 35.41, "CCSD(T)": 36.67, "ZBL": 55.8, "Kr–C": 41.48, "Molière": 53.63}, {"distance_Å": 1.4, "r²SCAN": 22.7, "LDA": 20.73, "PBE0": 22.96, "ωB97M-V": 23.51, "Hartree–Fock": 26.54, "MP2": 22.13, "CCSD(T)": 23.21, "ZBL": 39.12, "Kr–C": 27.61, "Molière": 34.91}, {"distance_Å": 1.5, "r²SCAN": 13.97, "LDA": 12.21, "PBE0": 14.21, "ωB97M-V": 14.68, "Hartree–Fock": 17.43, "MP2": 13.52, "CCSD(T)": 14.41, "ZBL": 27.82, "Kr–C": 18.5, "Molière": 22.84}, {"distance_Å": 1.6, "r²SCAN": 8.357, "LDA": 6.796, "PBE0": 8.579, "ωB97M-V": 8.956, "Hartree–Fock": 11.44, "MP2": 7.978, "CCSD(T)": 8.727, "ZBL": 20.06, "Kr–C": 12.46, "Molière": 15.01}, {"distance_Å": 1.8, "r²SCAN": 2.681, "LDA": 1.411, "PBE0": 2.843, "ωB97M-V": 3.026, "Hartree–Fock": 5.088, "MP2": 2.34, "CCSD(T)": 2.866, "ZBL": 10.8, "Kr–C": 5.723, "Molière": 6.553}, {"distance_Å": 2.0, "r²SCAN": 0.73, "LDA": -0.333, "PBE0": 0.828, "ωB97M-V": 0.842, "Hartree–Fock": 2.608, "MP2": 0.362, "CCSD(T)": 0.728, "ZBL": 6.048, "Kr–C": 2.664, "Molière": 2.897}, {"distance_Å": 2.2, "r²SCAN": 0.252, "LDA": -0.655, "PBE0": 0.286, "ωB97M-V": 0.169, "Hartree–Fock": 1.537, "MP2": -0.152, "CCSD(T)": 0.09, "ZBL": 3.493, "Kr–C": 1.253, "Molière": 1.294}, {"distance_Å": 2.4, "r²SCAN": 0.25, "LDA": -0.508, "PBE0": 0.248, "ωB97M-V": 0.039, "Hartree–Fock": 0.837, "MP2": -0.157, "CCSD(T)": -0.004, "ZBL": 2.066, "Kr–C": 0.594, "Molière": 0.583}, {"distance_Å": 2.6, "r²SCAN": 0.055, "LDA": -0.267, "PBE0": 0.143, "ωB97M-V": 0.069, "Hartree–Fock": 0.492, "MP2": -0.043, "CCSD(T)": 0.065, "ZBL": 1.245, "Kr–C": 0.284, "Molière": 0.264}, {"distance_Å": 2.8, "r²SCAN": -0.015, "LDA": -0.23, "PBE0": 0.054, "ωB97M-V": 0.03, "Hartree–Fock": 0.305, "MP2": 0.024, "CCSD(T)": 0.045, "ZBL": 0.76, "Kr–C": 0.136, "Molière": 0.121}], "closest_approach": {"about": "The turning point of a head-on collision with that energy in the centre-of-mass frame, by interpolating each method's energies.", "values": [{"energy_eV": 1, "distance_Å": {"r²SCAN": 1.949, "LDA": 1.83, "PBE0": 1.968, "ωB97M-V": 1.975, "Hartree–Fock": 2.34, "MP2": 1.905, "CCSD(T)": 1.958, "ZBL": 2.688, "Kr–C": 2.26, "Molière": 2.264}, "formulas'_errors_in_%_of_r²SCAN's_distance": {"ZBL": 37.9, "Kr–C": 16.0, "Molière": 16.2}, "of_the_methods_but_Hartree–Fock": {"spread_in_%_of_r²SCAN's_distance": 7.5, "against_ZBL": "all stop the atoms closer together"}}, {"energy_eV": 3, "distance_Å": {"r²SCAN": 1.781, "LDA": 1.715, "PBE0": 1.791, "ωB97M-V": 1.802, "Hartree–Fock": 1.954, "MP2": 1.763, "CCSD(T)": 1.792, "ZBL": 2.257, "Kr–C": 1.969, "Molière": 1.991}, "formulas'_errors_in_%_of_r²SCAN's_distance": {"ZBL": 26.7, "Kr–C": 10.5, "Molière": 11.8}, "of_the_methods_but_Hartree–Fock": {"spread_in_%_of_r²SCAN's_distance": 4.8, "against_ZBL": "all stop the atoms closer together"}}, {"energy_eV": 10, "distance_Å": {"r²SCAN": 1.566, "LDA": 1.536, "PBE0": 1.57, "ωB97M-V": 1.578, "Hartree–Fock": 1.632, "MP2": 1.558, "CCSD(T)": 1.574, "ZBL": 1.826, "Kr–C": 1.656, "Molière": 1.698}, "formulas'_errors_in_%_of_r²SCAN's_distance": {"ZBL": 16.6, "Kr–C": 5.8, "Molière": 8.4}, "of_the_methods_but_Hartree–Fock": {"spread_in_%_of_r²SCAN's_distance": 2.7, "against_ZBL": "all stop the atoms closer together"}}, {"energy_eV": 30, "distance_Å": {"r²SCAN": 1.34, "LDA": 1.325, "PBE0": 1.342, "ωB97M-V": 1.347, "Hartree–Fock": 1.371, "MP2": 1.336, "CCSD(T)": 1.344, "ZBL": 1.478, "Kr–C": 1.379, "Molière": 1.436}, "formulas'_errors_in_%_of_r²SCAN's_distance": {"ZBL": 10.2, "Kr–C": 2.9, "Molière": 7.1}, "of_the_methods_but_Hartree–Fock": {"spread_in_%_of_r²SCAN's_distance": 1.6, "against_ZBL": "all stop the atoms closer together"}}, {"energy_eV": 100, "distance_Å": {"r²SCAN": 1.075, "LDA": 1.069, "PBE0": 1.076, "ωB97M-V": 1.077, "Hartree–Fock": 1.085, "MP2": 1.073, "CCSD(T)": 1.076, "ZBL": 1.145, "Kr–C": 1.09, "Molière": 1.157}, "formulas'_errors_in_%_of_r²SCAN's_distance": {"ZBL": 6.5, "Kr–C": 1.4, "Molière": 7.7}, "of_the_methods_but_Hartree–Fock": {"spread_in_%_of_r²SCAN's_distance": 0.8, "against_ZBL": "all stop the atoms closer together"}}, {"energy_eV": 300, "distance_Å": {"r²SCAN": 0.846, "LDA": 0.843, "PBE0": 0.846, "ωB97M-V": 0.846, "Hartree–Fock": 0.849, "MP2": 0.846, "CCSD(T)": 0.847, "ZBL": 0.881, "Kr–C": 0.846, "Molière": 0.915}, "formulas'_errors_in_%_of_r²SCAN's_distance": {"ZBL": 4.2, "Kr–C": 0.1, "Molière": 8.1}, "of_the_methods_but_Hartree–Fock": {"spread_in_%_of_r²SCAN's_distance": 0.5, "against_ZBL": "all stop the atoms closer together"}}, {"energy_eV": 1000, "distance_Å": {"r²SCAN": 0.614, "LDA": 0.612, "PBE0": 0.614, "ωB97M-V": 0.614, "Hartree–Fock": 0.615, "MP2": 0.614, "CCSD(T)": 0.614, "ZBL": 0.633, "Kr–C": 0.611, "Molière": 0.666}, "formulas'_errors_in_%_of_r²SCAN's_distance": {"ZBL": 3.2, "Kr–C": -0.4, "Molière": 8.5}, "of_the_methods_but_Hartree–Fock": {"spread_in_%_of_r²SCAN's_distance": 0.3, "against_ZBL": "all stop the atoms closer together"}}, {"energy_eV": 3000, "distance_Å": {"r²SCAN": 0.4326, "LDA": 0.432, "PBE0": 0.4325, "ωB97M-V": 0.4326, "Hartree–Fock": 0.4328, "MP2": 0.4326, "CCSD(T)": 0.4326, "ZBL": 0.4456, "Kr–C": 0.4324, "Molière": 0.462}, "formulas'_errors_in_%_of_r²SCAN's_distance": {"ZBL": 3.0, "Kr–C": 0.0, "Molière": 6.8}, "of_the_methods_but_Hartree–Fock": {"spread_in_%_of_r²SCAN's_distance": 0.1, "against_ZBL": "all stop the atoms closer together"}}]}, "momentum_transfer_cross_section": {"about": "The classical scattering integral of 1 − cos θ over the impact area, at that energy in the centre-of-mass frame, by our own quadrature. A calculated curve counts only where it's positive, so the pair's attraction is left out. The nuclear stopping is the energy that the moving atom loses to one at rest, integrated over the impact area, and so is that area times half its loss in a head-on collision. It's for the elements' mean masses, and leaves out electronic stopping.", "values": [{"energy_eV": 100, "area_Å²": {"r²SCAN": 4.19, "LDA": 4.14, "PBE0": 4.19, "ωB97M-V": 4.21, "Hartree–Fock": 4.27, "MP2": 4.17, "CCSD(T)": 4.2, "ZBL": 4.8, "Kr–C": 4.32, "Molière": 4.8}, "formulas'_errors_in_%_of_r²SCAN's_area": {"ZBL": 14.7, "Kr–C": 3.2, "Molière": 14.6}, "nuclear_stopping": {"Ar on Pt": {"energy_in_the_laboratory_eV": 120, "eV_Å²": {"r²SCAN": 142.0, "ZBL": 163.0}}, "Pt on Ar": {"energy_in_the_laboratory_eV": 588, "eV_Å²": {"r²SCAN": 695.0, "ZBL": 797.0}}}}, {"energy_eV": 300, "area_Å²": {"r²SCAN": 2.65, "LDA": 2.64, "PBE0": 2.65, "ωB97M-V": 2.66, "Hartree–Fock": 2.67, "MP2": 2.65, "CCSD(T)": 2.66, "ZBL": 2.91, "Kr–C": 2.68, "Molière": 3.09}, "formulas'_errors_in_%_of_r²SCAN's_area": {"ZBL": 9.8, "Kr–C": 1.1, "Molière": 16.5}, "nuclear_stopping": {"Ar on Pt": {"energy_in_the_laboratory_eV": 361, "eV_Å²": {"r²SCAN": 271.0, "ZBL": 297.0}}, "Pt on Ar": {"energy_in_the_laboratory_eV": 1765, "eV_Å²": {"r²SCAN": 1320.0, "ZBL": 1450.0}}}}, {"energy_eV": 1000, "area_Å²": {"r²SCAN": 1.47, "LDA": 1.46, "PBE0": 1.47, "ωB97M-V": 1.47, "Hartree–Fock": 1.48, "MP2": 1.47, "CCSD(T)": 1.47, "ZBL": 1.56, "Kr–C": 1.45, "Molière": 1.72}, "formulas'_errors_in_%_of_r²SCAN's_area": {"ZBL": 6.2, "Kr–C": -1.2, "Molière": 17.0}, "nuclear_stopping": {"Ar on Pt": {"energy_in_the_laboratory_eV": 1205, "eV_Å²": {"r²SCAN": 500.0, "ZBL": 531.0}}, "Pt on Ar": {"energy_in_the_laboratory_eV": 5883, "eV_Å²": {"r²SCAN": 2440.0, "ZBL": 2590.0}}}}, {"energy_eV": 3000, "area_Å²": {"r²SCAN": 0.761, "LDA": 0.759, "PBE0": 0.761, "ωB97M-V": 0.761, "Hartree–Fock": 0.762, "MP2": 0.761, "CCSD(T)": 0.761, "ZBL": 0.808, "Kr–C": 0.758, "Molière": 0.887}, "formulas'_errors_in_%_of_r²SCAN's_area": {"ZBL": 6.2, "Kr–C": -0.4, "Molière": 16.6}, "nuclear_stopping": {"Ar on Pt": {"energy_in_the_laboratory_eV": 3614, "eV_Å²": {"r²SCAN": 776.0, "ZBL": 824.0}}, "Pt on Ar": {"energy_in_the_laboratory_eV": 17650, "eV_Å²": {"r²SCAN": 3790.0, "ZBL": 4020.0}}}}]}, "electronic_states": {"about": "In r²SCAN. The screening is the energy as a share of the bare nuclei's repulsion. The spin is the excess of electrons with one spin over those with the other, or 2S. Where S² is well over S(S + 1), the determinant mixes several spin states, and its spin needn't be the true ground state's. Other methods' spins are given where their lowest configuration's differs. A dipole is positive if the second atom's end is. The next configuration's energy is over the lowest's, and is given only where one that was run lies within 1 eV. It has to differ in its numbers of σ, π, δ or φ electrons, or of doubly filled orbitals.", "values": [{"distance_Å": 0.3, "screening": 0.12, "electrons": "36 σ, 40 π, 16 δ, 4 φ", "spin": 0, "S²": 0.0, "highest_filled_level_eV": -3.98, "dipole_D": 4.35, "starts_tried": 10}, {"distance_Å": 0.35, "screening": 0.0944, "electrons": "36 σ, 40 π, 16 δ, 4 φ", "spin": 0, "S²": 0.0, "highest_filled_level_eV": -3.79, "dipole_D": 4.14, "next_configuration_eV": 0.93, "starts_tried": 12}, {"distance_Å": 0.4, "screening": 0.0746, "electrons": "36 σ, 40 π, 16 δ, 4 φ", "spin": 0, "S²": 0.0, "highest_filled_level_eV": -3.48, "dipole_D": 3.94, "next_configuration_eV": 0.85, "starts_tried": 12}, {"distance_Å": 0.45, "screening": 0.0593, "electrons": "36 σ, 40 π, 16 δ, 4 φ", "spin": 0, "S²": 0.0, "highest_filled_level_eV": -3.26, "dipole_D": 3.28, "starts_tried": 12}, {"distance_Å": 0.5, "screening": 0.0476, "electrons": "36 σ, 40 π, 16 δ, 4 φ", "spin": 0, "S²": 0.0, "highest_filled_level_eV": -3.09, "dipole_D": 2.19, "starts_tried": 8}, {"distance_Å": 0.6, "screening": 0.032, "electrons": "36 σ, 40 π, 16 δ, 4 φ", "spin": 0, "S²": 0.0, "highest_filled_level_eV": -3.04, "dipole_D": 1.19, "starts_tried": 8}, {"distance_Å": 0.7, "screening": 0.022, "electrons": "36 σ, 40 π, 16 δ, 4 φ", "spin": 0, "S²": 0.0, "highest_filled_level_eV": -3.4, "dipole_D": -0.68, "starts_tried": 8}, {"distance_Å": 0.8, "screening": 0.015, "electrons": "36 σ, 40 π, 16 δ, 4 φ", "spin": 0, "S²": 0.0, "highest_filled_level_eV": -5.03, "dipole_D": -0.96, "starts_tried": 6}, {"distance_Å": 0.9, "screening": 0.0102, "electrons": "36 σ, 40 π, 16 δ, 4 φ", "spin": 0, "S²": 0.0, "highest_filled_level_eV": -6.6, "dipole_D": 0.4, "starts_tried": 5}, {"distance_Å": 1.0, "screening": 0.007, "electrons": "36 σ, 40 π, 16 δ, 4 φ", "spin": 0, "S²": 0.0, "highest_filled_level_eV": -6.59, "dipole_D": 1.22, "starts_tried": 5}, {"distance_Å": 1.1, "screening": 0.00486, "electrons": "36 σ, 40 π, 16 δ, 4 φ", "spin": 0, "S²": 0.0, "highest_filled_level_eV": -6.2, "dipole_D": 1.56, "starts_tried": 5}, {"distance_Å": 1.2, "screening": 0.00337, "electrons": "36 σ, 40 π, 16 δ, 4 φ", "spin": 0, "S²": 0.0, "highest_filled_level_eV": -5.97, "dipole_D": 1.56, "starts_tried": 6}, {"distance_Å": 1.3, "screening": 0.00232, "electrons": "36 σ, 40 π, 16 δ, 4 φ", "spin": 0, "S²": 0.0, "highest_filled_level_eV": -5.85, "dipole_D": 1.37, "starts_tried": 6}, {"distance_Å": 1.4, "screening": 0.00157, "electrons": "36 σ, 40 π, 16 δ, 4 φ", "spin": 0, "S²": 0.0, "highest_filled_level_eV": -5.81, "dipole_D": 1.07, "starts_tried": 7}, {"distance_Å": 1.5, "screening": 0.00104, "electrons": "36 σ, 40 π, 16 δ, 4 φ", "spin": 0, "S²": 0.0, "highest_filled_level_eV": -5.82, "dipole_D": 0.72, "starts_tried": 7}, {"distance_Å": 1.6, "screening": 0.000661, "electrons": "36 σ, 40 π, 16 δ, 4 φ", "spin": 0, "S²": 0.0, "highest_filled_level_eV": -5.82, "dipole_D": 0.36, "starts_tried": 12}, {"distance_Å": 1.8, "screening": 0.000239, "electrons": "36 σ, 40 π, 16 δ, 4 φ", "spin": 0, "S²": 0.0, "highest_filled_level_eV": -5.47, "dipole_D": -0.25, "starts_tried": 12}, {"distance_Å": 2.0, "screening": 7.22e-05, "electrons": "36 σ, 40 π, 16 δ, 4 φ", "spin": 0, "S²": 0.0, "highest_filled_level_eV": -4.97, "dipole_D": -0.66, "starts_tried": 12}, {"distance_Å": 2.2, "screening": 2.74e-05, "electrons": "36 σ, 40 π, 16 δ, 4 φ", "spin": 0, "S²": 0.0, "highest_filled_level_eV": -4.66, "dipole_D": -0.84, "spin_in_other_methods": {"Hartree–Fock": 2}, "next_configuration_eV": 0.48, "starts_tried": 14}, {"distance_Å": 2.4, "screening": 2.97e-05, "electrons": "36 σ, 40 π, 16 δ, 4 φ", "spin": 2, "S²": 2.0, "highest_filled_level_eV": -5.16, "dipole_D": -2.04, "spin_in_other_methods": {"LDA": 0, "PBE0": 0, "ωB97M-V": 0, "MP2": 0, "CCSD(T)": 0}, "next_configuration_eV": 0.02, "starts_tried": 15}, {"distance_Å": 2.6, "screening": 7.08e-06, "electrons": "36 σ, 40 π, 16 δ, 4 φ", "spin": 2, "S²": 2.0, "highest_filled_level_eV": -5.13, "dipole_D": -1.6, "spin_in_other_methods": {"LDA": 0, "ωB97M-V": 0, "MP2": 0, "CCSD(T)": 0}, "next_configuration_eV": 0.04, "starts_tried": 15}, {"distance_Å": 2.8, "screening": -2.13e-06, "electrons": "36 σ, 40 π, 16 δ, 4 φ", "spin": 2, "S²": 2.0, "highest_filled_level_eV": -5.16, "dipole_D": -1.19, "next_configuration_eV": 0.04, "starts_tried": 15}]}, "convergence_with_the_basis": [{"distance_Å": 0.45, "r²SCAN_eV": {"double_zeta": 2688.9, "triple_zeta": 2664.1, "quadruple_zeta": 2660.9}, "triple_over_quadruple_in_%": 0.1}, {"distance_Å": 0.9, "r²SCAN_eV": {"double_zeta": 234.2, "triple_zeta": 228.9, "quadruple_zeta": 227.8}, "triple_over_quadruple_in_%": 0.4}, {"distance_Å": 1.4, "r²SCAN_eV": {"double_zeta": 23.89, "triple_zeta": 22.7, "quadruple_zeta": 22.58}, "triple_over_quadruple_in_%": 0.5}, {"distance_Å": 1.8, "r²SCAN_eV": {"double_zeta": 2.957, "triple_zeta": 2.681, "quadruple_zeta": 2.638}, "triple_over_quadruple_in_%": 1.6}], "against_VASP": {"about": "How close VASP's PAW files can come. These are other runs than those above: r²SCAN without spin and with Fermi smearing of 0.3 eV, for the pair and its atoms, so that both codes treat spin and occupations alike. The values are free energies. VASP had its PBE-made files, a cubic box of 11 Å and the stated cutoff. Its error is against PySCF with all electrons, and includes those of its frozen cores, its overlapping spheres, its cutoff and its box, and that of PySCF's basis. The box's reached 3.5% in tests with Cs, at 3 eV. VASP's error is given as a percentage only where the all-electron repulsion is over 3 eV. A null is a run that didn't converge or finish, as VASP's may not where its spheres overlap far.", "values": [{"distance_Å": 1.0, "all_electrons_eV": 141.7, "VASP_eV": {"Ar and Pt at 400 eV": 118.9, "Ar and Pt_pv at 400 eV": 139.9, "Ar_GW and Pt_sv_GW at 900 eV": 145.1}, "error_in_%": {"Ar and Pt at 400 eV": -16.1, "Ar and Pt_pv at 400 eV": -1.3, "Ar_GW and Pt_sv_GW at 900 eV": 2.4}}, {"distance_Å": 1.1, "all_electrons_eV": 89.47, "VASP_eV": {"Ar and Pt at 400 eV": 83.52, "Ar and Pt_pv at 400 eV": 91.33, "Ar_GW and Pt_sv_GW at 900 eV": 93.53}, "error_in_%": {"Ar and Pt at 400 eV": -6.7, "Ar and Pt_pv at 400 eV": 2.1, "Ar_GW and Pt_sv_GW at 900 eV": 4.5}}, {"distance_Å": 1.2, "all_electrons_eV": 57.07, "VASP_eV": {"Ar and Pt at 400 eV": 57.04, "Ar and Pt_pv at 400 eV": 58.56, "Ar_GW and Pt_sv_GW at 900 eV": 60.34}, "error_in_%": {"Ar and Pt at 400 eV": -0.1, "Ar and Pt_pv at 400 eV": 2.6, "Ar_GW and Pt_sv_GW at 900 eV": 5.7}}, {"distance_Å": 1.3, "all_electrons_eV": 36.37, "VASP_eV": {"Ar and Pt at 400 eV": 37.39, "Ar and Pt_pv at 400 eV": 37.0, "Ar_GW and Pt_sv_GW at 900 eV": 38.45}, "error_in_%": {"Ar and Pt at 400 eV": 2.8, "Ar and Pt_pv at 400 eV": 1.7, "Ar_GW and Pt_sv_GW at 900 eV": 5.7}}, {"distance_Å": 1.4, "all_electrons_eV": 22.93, "VASP_eV": {"Ar and Pt at 400 eV": 23.63, "Ar and Pt_pv at 400 eV": 23.11, "Ar_GW and Pt_sv_GW at 900 eV": 24.01}, "error_in_%": {"Ar and Pt at 400 eV": 3.1, "Ar and Pt_pv at 400 eV": 0.8, "Ar_GW and Pt_sv_GW at 900 eV": 4.7}}, {"distance_Å": 1.5, "all_electrons_eV": 14.19, "VASP_eV": {"Ar and Pt at 400 eV": 14.55, "Ar and Pt_pv at 400 eV": 14.26, "Ar_GW and Pt_sv_GW at 900 eV": 14.66}, "error_in_%": {"Ar and Pt at 400 eV": 2.5, "Ar and Pt_pv at 400 eV": 0.4, "Ar_GW and Pt_sv_GW at 900 eV": 3.3}}, {"distance_Å": 1.6, "all_electrons_eV": 8.581, "VASP_eV": {"Ar and Pt at 400 eV": 8.793, "Ar and Pt_pv at 400 eV": 8.634, "Ar_GW and Pt_sv_GW at 900 eV": 8.763}, "error_in_%": {"Ar and Pt at 400 eV": 2.5, "Ar and Pt_pv at 400 eV": 0.6, "Ar_GW and Pt_sv_GW at 900 eV": 2.1}}, {"distance_Å": 1.8, "all_electrons_eV": 2.885, "VASP_eV": {"Ar and Pt at 400 eV": 3.016, "Ar and Pt_pv at 400 eV": 2.928, "Ar_GW and Pt_sv_GW at 900 eV": 2.915}}, {"distance_Å": 2.0, "all_electrons_eV": 0.863, "VASP_eV": {"Ar and Pt at 400 eV": 0.941, "Ar and Pt_pv at 400 eV": 0.896, "Ar_GW and Pt_sv_GW at 900 eV": 0.868}}, {"distance_Å": 2.2, "all_electrons_eV": 0.239, "VASP_eV": {"Ar and Pt at 400 eV": 0.279, "Ar and Pt_pv at 400 eV": 0.265, "Ar_GW and Pt_sv_GW at 900 eV": 0.241}}]}, "run_times": ["a free atom's levels in PySCF, in r²SCAN and then Hartree–Fock, to choose its frozen core, 2 runs (1 atoms): 3 to 10 s each on 16 vCPUs (AMD EPYC).", "all-electron runs of a free atom in PySCF: a search of its configurations in r²SCAN, and then LDA, PBE0, ωB97M-V, Hartree–Fock, MP2 and CCSD(T), 2 runs (1 atoms): 6 to 421 s each on 16 vCPUs (AMD EPYC, Intel Xeon).", "all-electron runs of the pair at each distance in PySCF: a search of its configurations in r²SCAN, and then LDA, PBE0, ωB97M-V, Hartree–Fock, MP2 and CCSD(T) (2 atoms): 2,028 s on 32 vCPUs (AMD EPYC).", "a search of the pair's configurations, in all-electron Hartree–Fock in PySCF (2 atoms): 2,470 s on 16 vCPUs (AMD EPYC).", "all-electron runs of a free atom in PySCF, from each high-spin filling of its s and d orbitals: r²SCAN, LDA, PBE0, ωB97M-V, Hartree–Fock, MP2 and CCSD(T) (1 atoms): 360 s on 16 vCPUs (AMD EPYC).", "all-electron r²SCAN single points without spin in PySCF, of the pair and its atoms (2 atoms): 131 s on 16 vCPUs (AMD EPYC)."]}